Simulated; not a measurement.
{"formula": "HfPt", "space_group": "Cmcm", "property": "a structure, formation energy and energy above competing phases from up to four learned potentials", "method": {"name": "a look by learned potentials, starting from the crystal as relaxed in r²SCAN", "program": "UPET 0.3.1; MACE 0.3.16; ASE 3.30", "run_in": "the learned potential PET-MAD", "as_run": ["Learned potentials relaxed the crystal again, with its symmetry kept, so the structure and all values here come from their relaxations and not from DFT's. They give no moments and no gap. This is PET-MAD's structure."], "in_general": "Up to four learned potentials, and not DFT, relax the crystal, its elements and its likeliest competing phases: PET-MAD 1.6 and PET-OMATPES, which learned r²SCAN, and PET-OMat and MACE-MPA-0, which learned PBE. The first that suits it gives the values. None has dispersion or tells magnetic orders apart. For nine in ten dense, nonmagnetic crystals, volume was within 1% of r²SCAN's, and energy above competing phases within 25 meV per atom. ASE relaxes each structure, and our own scripts compare their energies. A gas is taken as a solid, with a fixed correction to r²SCAN's gas in the potentials that learned that functional."}, "notes": ["potential | learned from | space group | volume (Å³ per atom) | formation energy (eV per atom) | height above the lowest mixture (meV per atom)", "Fixed settings of the potentials' relaxations of a crystal and its competing phases, unless a run says otherwise: BFGS moves the atoms and the cell together, in steps of up to 0.15 Å, until the forces are under 0.003 eV/Å or ten energies in a row lie within 0.04 meV per atom. It stops after 300 steps, or fewer in a cell of over 20 atoms, and has then settled only if its energy moved by under 2 meV per atom in the last fifth of those steps."], "caution": "Some of these results are doubtful; see the notes after them.", "values": {"volume_in_a_learned_potential_at_its_own_relaxed_structure_in_Å³_per_atom": 18.63, "formation_energy_in_a_learned_potential_at_its_own_relaxed_structures_in_eV_per_atom": -1.221, "energy_above_competing_phases_in_a_learned_potential_at_its_own_relaxed_structures_in_meV_per_atom": -135}, "structure": {"cell": {"a": 3.381, "b": 10.321, "c": 4.277}, "sites": [["Hf", "4c", 0, 0.1421, 0.25], ["Pt", "4c", 0, 0.4074, 0.25]], "relaxed_in": "r²SCAN", "starting_structure": "a calculated one from the Materials Project"}, "notes_on_the_results": {"notes": ["Learned potentials relaxed the crystal again, with its symmetry kept, so the structure and all values here come from their relaxations and not from DFT's. They give no moments and no gap. This is PET-MAD's structure.", "Relaxed HfPt: space group Cmcm, 4 atoms in the primitive cell, 18.63 Å³ per atom, 16.65 g/cm³", "{\"group\": \"Cmcm\", \"cell\": {\"a\": 3.358, \"b\": 10.312, \"c\": 4.304}, \"sites\": [[\"Hf\", \"4c\", 0, 0.1423, 0.25], [\"Pt\", \"4c\", 0, 0.4079, 0.25]]}", "Neighbours: Hf has 7 Pt (1 at 2.74, 4 at 2.78 and 2 at 2.94 Å) and 6 Hf (2 at 3.36 and 4 at 3.52 Å). Pt has 7 Hf (1 at 2.74, 4 at 2.78 and 2 at 2.94 Å) and 2 Pt at 2.87 Å.", "PET-MAD | r²SCAN | Cmcm | 18.63 | −1.221 | −135", "PET-OMATPES | r²SCAN | Cmcm | 18.51 | −1.243 | −129", "PET-OMat | PBE | Cmcm | 18.90 | −1.152 | −137", "MACE-MPA-0 | PBE | Cmcm | 18.90 | −1.143 | −94", "Each potential's energies are on its own scale. It relaxed the elements too, and the listed phases that were likeliest to compete: 5 compounds of other formulas. In PET-MAD the energy above these competing phases is −135 meV per atom, which is the height above the mixture.", "In each potential, the lowest mixture is 59% Hf₇Pt₁₀ (structure by analogy, space group Cmce) and 41% Hf₅Pt₃ (structure by analogy, space group P6_3/mcm), by atoms.", "The two that learned PBE differ by over 40 meV per atom in a height, although their atoms are arranged alike, so at least one of them is far off here.", "Relaxing the crystal took 12 steps in PET-MAD, 11 steps in PET-OMATPES (from PET-MAD's result), 8 steps in PET-OMat and 9 steps in MACE-MPA-0."]}, "run_times": {"this_calculation": ["The learned potentials MACE-MPA-0, PET-MAD, PET-OMat and PET-OMATPES, relaxation in each, 10 runs: from 22 s (4 atoms) to 50 s (34 atoms) on 4 vCPUs (AMD EPYC), summing to 5.9 min."]}}